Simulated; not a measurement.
{"kind": "the pinning of a ferroelectric domain wall by a point defect", "material": "Hf₀.₅Zr₀.₅O₂ (ordered, in planes that alternate along c)", "phase": "the polar orthorhombic phase (Pca2₁), with its long axis a, its polar and spacer layers of oxygen stacked along b, and its polar axis c. Its non-polar parent is taken as the cubic fluorite", "condition": "on its own relaxed lattice", "wall": "180° wall on (100), with the tetragonal pattern kept and the polar layers in register", "domains": "B is A under the operation (−a,b,−c) about a cation's site of the cubic fluorite. The tetragonal pattern is the oxygen columns' alternating shift along a.", "route": "As the wall moves, each oxygen stays within its own tetrahedron of cations.", "defect": "Zr in place of Hf, neutral", "site": "at (0, 0, 0) of the non-polar parent's cell", "method": "Plane-wave PAW DFT at 0 K, with no applied field and no zero-point energy, in our DFT code, whose builds are named with the runs below. The main method is r²SCAN+rVV10, on whose forces the structures were relaxed. The periodic cell has 192 sites and two walls, and is 42 Å long. Its vectors are held at the clean cell's, midway through a step. The defect repeats every 7.1 Å along the wall, one to 51 Å², and every energy is for that area. One wall was put at 6 places, 2.6 Å apart. At each, the defect began on its own site, wherever the switching had carried that, and its diffusion wasn't searched. Deep in a domain the defect lies 11.8 Å or more from either wall. Each time DFT relaxed it, the learned potential PET-MAD then relaxed 11 shaken copies, and DFT tried the lowest other forms that it found, and those from the wall's other places, if any. PET-MAD also relaxed up to 8 starts each time with one nearby oxygen moved by about 1 Å. DFT tried up to three low forms from those, and any like forms from the other places, short of a hop, which lowered none of the structures. A wall's stated distance leaves out any slide or lean of under a fifth of a step. At its lowest place, the host's moves and any empty site count from a clean cell whose wall lies only about there, which can shift them by 0.1 Å or more. A climbing elastic band joins each place to the next. It began on the clean wall's path, and on another too where PET-MAD found a lower one from other orders of the moving rows. The values in r²SCAN, PBEsol, LDA and HSE06 are single points on the main method's structures, stretched to each one's own lattice, which tend to agree better than separate relaxations would. Our DFT code's energies are on a shifted 2×2×1 k-mesh, at a cutoff of 540 eV (510 in HSE06). Its search for lower electronic states was on for each of those points, which were closed shells, without spin.", "numerical_checks": "For 55 cases in AlN, GaN and ZnO, a cell of 1.5 or 2 times the area, with longer columns, changed 54 bindings by 0.012 eV on average (7% of their mean size, and 0.15 eV at most, though some under 0.04 eV rose by half or more), and one by 0.22 eV, or 46% (GaN's N vacancy with a charge of +3, which took another form in the wider cell). But the barrier through the defect, less the clean wall's, fell in 46 of the 47 that have one, on average by about 100% of its mean size, and in nine enough to change its sign. For three defects in PbTiO₃, at 2.25 times the area, those two changes were 27% and 87%. For six at HfO₂'s Pbca wall, at twice the area, they were 7% and 104%, and for a charged vacancy the second changed sign. At another of HfO₂'s (010) walls three bindings fell by 8 to 38%, most for a charged vacancy that had held the wall partway through a step. So barriers, and such bindings, hold only for the cell that is named. Other walls of fluorites, and the niobates, hadn't been compared so. In 16 cases VASP's bindings on the same structures differed by 4% on average. Three times as many shaken copies changed none of 15 defects in AlN, HfO₂ and PbTiO₃ by over 1 meV, but shakes can miss a lower form altogether. Only fluorites can have had such starts, and the method says if they did. ", "series": ["The 180° wall on (100), with the tetragonal pattern kept and the polar layers in register, moving so that each oxygen stays within its own tetrahedron of cations, in Hf₀.₅Zr₀.₅O₂ (ordered, in planes that alternate along c), on its own relaxed lattice, with a defect at (0, 0, 0) of the non-polar parent's cell, in a supercell of 192 sites, changing the defect", "The 180° wall on (100), with the tetragonal pattern kept and the polar layers in register, moving so that each oxygen stays within its own tetrahedron of cations, with Zr in place of a cation, neutral, at (0, 0, 0) of the non-polar parent's cell, in a supercell of 192 sites, changing the crystal"], "lab_check": "No measured wall energy, barrier or binding energy was found for HfO₂ or ZrO₂, so these values are unchecked. Of the first twelve 180° walls calculated in Hf₀.₅Zr₀.₅O₂, the main method's lowest is the one that is locally Pbca, which is the one that has been imaged (PMC8814215). That is a weak test, since earlier calculations agree. A preprint's line scans find more La at two of HfO₂'s walls than in the domains (arXiv:2603.15041), and our mark, set beforehand, was that La paired with a vacancy binds by over 0.05 eV at more than half of the walls. It does so at four of the six that were calculated, one of them by only 0.07 eV, and the other two give no binding, since the vacancy hops. That too is weak, as it tests only a sign, and our rule for telling a hop was settled after those runs.", "doubts": ["A free wall's step shifts one domain by 0.6 Å against the other. The fixed cell hinders that, which favours places midway through a step.", "Some of these results are doubtful; see the notes after them."], "frame": "The wall lies in the xy plane, with the domain A above it and B below, and a step moves it upwards, so that B grows. From the non-polar parent, A's cations are shifted against its anions towards +x, and B's towards −x, and at a 90° wall both towards +z as well. A row is a line of atoms along x.", "meanings": "The binding energy is how far the lowest of the wall's places lies below the defect deep in the domain that it prefers. It's about zero or negative for a defect that repels the wall. The highest climb is the largest rise from any place to a later one as the wall passes, where steps beyond those calculated are taken to have the clean barrier.", "binding_energy_eV": {"r²SCAN+rVV10": 0.008, "r²SCAN": 0.007, "PBEsol": 0.006, "LDA": 0.007, "HSE06": 0.005}, "energy_deep_in_B_less_that_deep_in_A_eV": {"r²SCAN+rVV10": 0.001, "r²SCAN": 0.002, "PBEsol": 0.0, "LDA": -0.002, "HSE06": 0.003}, "clean_wall's_barrier_eV": {"r²SCAN+rVV10": 0.281, "r²SCAN": 0.292, "PBEsol": 0.294, "LDA": 0.293, "HSE06": 0.297}, "barrier_of_the_step_through_the_defect_upwards_and_downwards_eV": {"r²SCAN+rVV10": [0.226, 0.226], "r²SCAN": [0.236, 0.237], "PBEsol": [0.245, 0.245], "LDA": [0.24, 0.24], "HSE06": [0.253, 0.253]}, "highest_climb_to_pass_the_defect_upwards_and_downwards_eV": {"r²SCAN+rVV10": [0.289, 0.289], "r²SCAN": [0.302, 0.299], "PBEsol": [0.301, 0.301], "LDA": [0.3, 0.302], "HSE06": [0.305, 0.302]}, "agreement": "Every method puts the defect's binding energy to the wall within 0.02 of zero. The methods agree on the sign of the barrier of the step through the defect, as the mean of its two directions, less the clean wall's, and span 23% of the largest value. Every method puts the highest climb to pass the defect, in the harder direction, less the clean wall's barrier within 0.02 of zero.", "as_the_wall_passes": {"states": ["defect deep in A", "wall 6.6 Å below the defect", "top of band 1", "wall 3.9 Å below the defect", "top of band 2", "wall 1.3 Å below the defect", "top of band 3", "wall 1.3 Å above the defect", "top of band 4", "wall 3.9 Å above the defect", "top of band 5", "wall 6.6 Å above the defect", "defect deep in B"], "energies_eV": {"r²SCAN+rVV10": [0.0, -0.002, 0.278, -0.008, 0.271, -0.005, 0.221, -0.005, 0.27, -0.008, 0.277, -0.002, 0.001], "r²SCAN": [0.0, -0.001, 0.29, -0.007, 0.284, -0.002, 0.234, -0.002, 0.283, -0.006, 0.289, 0.0, 0.002], "PBEsol": [0.0, -0.001, 0.293, -0.006, 0.287, -0.006, 0.239, -0.006, 0.286, -0.006, 0.292, -0.001, 0.0], "LDA": [0.0, -0.002, 0.293, -0.007, 0.284, -0.009, 0.231, -0.009, 0.283, -0.008, 0.29, -0.003, -0.002], "HSE06": [0.0, 0.001, 0.295, -0.003, 0.289, -0.005, 0.248, -0.005, 0.289, -0.003, 0.295, 0.001, 0.003]}}, "in_r²SCAN+rVV10": {"clean_wall_energy_mJ_per_m2": 250, "single_domain": {"lattice_Å": {"a": 5.251, "b": 5.039, "c": 5.063}, "change_of_polarisation_as_the_wall_passes_by_Berry_phases_µC_per_cm2": 107.8}, "deep_in_A": {"Zr in place of Hf": {"distances_to_the_nearest_counter_ions_Å": [2.03, 2.13, 2.14, 2.15, 2.15, 2.25, 2.25, 3.26], "Bader_charge": 2.69}, "furthest_move_of_a_host_atom": "O, by 0.02 Å"}, "deep_in_B": {"Zr in place of Hf": {"distances_to_the_nearest_counter_ions_Å": [2.03, 2.13, 2.14, 2.15, 2.15, 2.24, 2.25, 3.27], "Bader_charge": 2.69}, "furthest_move_of_a_host_atom": "O, by 0.02 Å"}, "at_the_lowest_of_the_wall's_places": {"Zr in place of Hf": {"distances_to_the_nearest_counter_ions_Å": [2.04, 2.12, 2.13, 2.14, 2.15, 2.26, 2.28, 3.07], "Bader_charge": 2.69}, "furthest_move_of_a_host_atom": "O, by 0.02 Å"}}, "from_the_last_filled_level_to_the_first_empty_one_on_the_k-mesh_deep_in_A_deep_in_B_and_at_the_lowest_place_eV": {"r²SCAN+rVV10": [4.4, 4.44, 4.4], "HSE06": [5.53, 5.55, 5.53], "with_the_walls_and_no_defect": {"r²SCAN+rVV10": 4.38, "HSE06": 5.51}}, "structure_in_r²SCAN+rVV10": {"about": "The atoms within 3.9 Å of the defect at the lowest of the wall's places, in Å from it.", "atoms": ["Zr 0.000 0.000 0.000", "O 0.766 -1.655 -0.912", "O -1.277 1.014 -1.357", "O -1.816 -0.968 0.567", "O 0.720 -0.990 1.757", "O 1.253 1.390 1.059", "O 1.246 1.002 -1.604", "O -1.267 1.401 1.273", "O -1.676 -1.607 -2.001", "Zr -2.531 0.035 2.317", "Zr 2.538 0.036 2.317", "O 3.260 -0.965 0.561", "Zr -2.523 2.384 -0.314", "Zr 2.533 2.385 -0.320", "Hf -0.041 2.329 -2.629", "Hf 0.001 2.377 2.641", "O 0.755 3.395 -0.909", "Zr -2.530 -2.654 -0.320", "Zr 2.540 -2.655 -0.314", "Hf 0.002 -2.664 2.642", "Hf -0.037 -2.721 -2.628", "Zr 2.525 -0.014 -2.947", "Zr -2.536 -0.013 -2.945"]}, "notes_on_the_results": {"doubts": ["The clean barrier in this cell is 11% below that of the same wall in its narrowest cell, for equal areas."]}, "run_times": ["r²SCAN+rVV10 relaxation of the unit cell in our DFT code, with starts or steps proposed by the learned potential PET-MAD, and its Berry phases (12 atoms): 55 s on 8 vCPUs (AMD EPYC).", "r²SCAN+rVV10 relaxations and elastic bands of a clean wall in our DFT code, with starts or steps proposed by the learned potential PET-MAD and a rough term for long-range fields (96 atoms): 2,003 s on 16 vCPUs (AMD EPYC).", "r²SCAN+rVV10 single points in our DFT code, with a search for lower electronic states, 3 runs (96 to 192 atoms): 882 to 2,557 s each on 16 vCPUs (AMD EPYC, Intel Xeon).", "r²SCAN+rVV10 relaxations and elastic bands of the clean wall in the defect's cell, in our DFT code, with starts or steps proposed by the learned potential PET-MAD (192 atoms): 2,505 s on 32 vCPUs (AMD EPYC).", "r²SCAN+rVV10 relaxations of the defect with the wall at one place, in our DFT code, with starts or steps proposed by the learned potential PET-MAD, 8 runs (192 atoms): 174 to 527 s each on 16 vCPUs (AMD EPYC, Intel Xeon).", "r²SCAN+rVV10 relaxations in our DFT code, where the defect's forms at the wall's places differed, from each other's: 13 s on 16 vCPUs (Intel Xeon).", "a search by the learned potential PET-MAD for forms of the defect with one anion moved far, and r²SCAN+rVV10 relaxations in our DFT code of any low ones, 8 runs: 82 to 150 s each on 16 vCPUs (AMD EPYC, Intel Xeon).", "r²SCAN+rVV10 elastic bands of one step of the wall, in our DFT code, with starts or steps proposed by the learned potential PET-MAD, 5 runs (192 atoms): 1,270 to 8,833 s each on 16 vCPUs (Intel Xeon).", "r²SCAN relaxation of the unit cell in our DFT code, with starts or steps proposed by the learned potential PET-MAD, and its Berry phases (12 atoms): 61 s on 8 vCPUs (AMD EPYC).", "r²SCAN single points in our DFT code, with a search for lower electronic states, 2 runs (192 atoms): 1,176 to 3,261 s each on 16 vCPUs (AMD EPYC, Intel Xeon).", "PBEsol relaxation of the unit cell in our DFT code, with starts or steps proposed by the learned potential PET-MAD, and its Berry phases (12 atoms): 62 s on 8 vCPUs (AMD EPYC).", "PBEsol single points in our DFT code, with a search for lower electronic states, 2 runs (192 atoms): 437 to 549 s each on 16 vCPUs (AMD EPYC, Intel Xeon).", "LDA relaxation of the unit cell in our DFT code, with starts or steps proposed by the learned potential PET-MAD, and its Berry phases (12 atoms): 55 s on 8 vCPUs (AMD EPYC).", "LDA single points in our DFT code, with a search for lower electronic states, 2 runs (192 atoms): 300 to 686 s each on 16 vCPUs (AMD EPYC, Intel Xeon).", "HSE06 relaxation of the unit cell in our DFT code, with starts or steps proposed by the learned potential PET-MAD (12 atoms): 60 s on 8 vCPUs (AMD EPYC).", "HSE06 single points in our DFT code, with a search for lower electronic states, 2 runs (192 atoms): 170 to 295 s each on one H100."]}